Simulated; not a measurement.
{"series": "infrared bands: recombinative desorption, as the reaction changes (crystal: Si₀.₇₅Ge₀.₂₅; face: (001)-2×1; cover of the other sites: none; site: the two atoms of one dimer)", "what_changes": "the reaction", "about": "These values are gathered from the members' own records, and the series may have further members that aren't given here. A pair of members is compared in the methods that have both. The methods disagree on it if two put it in opposite orders, each by more than any stated margin, and it's otherwise too close to tell if one is within that margin. Signs are counted likewise. A percentage is null where the mean size is within the margin. Agreement between methods doesn't show that they're right.", "quantities": [{"quantity": "the harmonic wavenumber of the mean A–H stretch of AH, before the step, in cm⁻¹", "methods_and_checks": ["Plane-wave PAW DFT on slabs in VASP 6.6.1, with each method's force constants at its own minimum, for the atoms around the named group alone. In the quantity's name, M stands for an added group's central atom, A for one of the face's own atoms other than C, N, O or a chalcogen, and Hal for a halogen. A mean is over r²SCAN+rVV10's modes of that motion, by our code's assignment, whatever their phase or intensity, so neither it nor a highest mode need be where a member's band peaks. The other methods' modes are matched to those. Anharmonicity, which these values lack, lowers a stretch of H by about 4%, or more if it's hydrogen-bonded. Against 31 measured bands of groups on semiconductors, r²SCAN+rVV10's wavenumbers (with anharmonicity for stretches of H, and otherwise harmonic) are a median 0.6% off, or 12 cm⁻¹, with 12 too high. 30 are within 6%, and the worst is 7% off. Of 23 differences of 20 cm⁻¹ or more between like bands, 23 have the right sign, and their median error is 30%. That passed our marks, which were a median of 2.5%, nine in ten within 6%, four signs in five, and differences to 50%."], "members": [{"member": "Cl* + H* → HCl(g), at the two atoms of one dimer (Si–Cl and Si–H)", "note": "Here it's the mean Si–H stretch of SiH on three Si.", "r²SCAN+rVV10": 2174.0, "rev-vdW-DF2": 2096.0, "PBEsol": 2107.0}, {"member": "H* + H* → H₂(g), at the two atoms of one dimer (Si–H and Si–H)", "note": "Here it mixes the Si–H stretch of SiH on three Si (50%) and the Si–H stretch of SiH on Ge and two Si (50%).", "r²SCAN+rVV10": 2165.0, "rev-vdW-DF2": 2085.0, "PBEsol": 2097.0}], "agreement": {"margin": 10.0, "all methods": {"on_each_member's_sign": {"agree": 2, "disagree": 0}, "on_each_pair's_order": {"agree": 0, "disagree": 0, "too_close_to_tell": 1}}, "rev-vdW-DF2 against r²SCAN+rVV10": {"on_each_member's_sign": {"agree": 2, "disagree": 0}, "on_each_pair's_order": {"agree": 0, "disagree": 0, "too_close_to_tell": 1}, "mean_difference": -79.0, "mean_absolute_difference_as_percent_of_the_mean_size": 3.6, "mean_absolute_difference_in_changes_between_members_as_percent_of_their_mean_size": null}, "PBEsol against r²SCAN+rVV10": {"on_each_member's_sign": {"agree": 2, "disagree": 0}, "on_each_pair's_order": {"agree": 0, "disagree": 0, "too_close_to_tell": 1}, "mean_difference": -67.5, "mean_absolute_difference_as_percent_of_the_mean_size": 3.1, "mean_absolute_difference_in_changes_between_members_as_percent_of_their_mean_size": null}}}]}